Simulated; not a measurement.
{"subject": "A step of wet etching: the In–O bond of In(OH)F(H₂O)–OIn(OH)₂(H₂O), attacked in water by F⁻, with 3 further water molecules", "context": "The cluster is a free molecule that stands for one site of In₂O₃, with no lattice to hold it. A metal starts with at most four neighbours here, fewer than it has in many solids, and so may react far more easily than its film. Its levels include its uptake of water, which is taken to be fast, so they aren't like for like with a nonmetal's. It can take up only the case's own few waters, which it shares with any second metal, so it may still have too few. The etchant is met in ammonium fluoride and buffered HF. Clusters and etchants are crossed systematically, so this needn't be a workable etch, and one step's rate isn't a film's etch rate.", "cluster_smiles": "[OH][In]([OH])(<-[OH2])[O:2][In:1]([OH])(<-[OH2])[F]", "etchant_smiles": "[F-:3]", "numbered_atoms": "1 is the centre, 2 leaves it, and 3 or an atom like it attacks. Protons on N, O, S and halogens are free to move, so the names are of the starting forms.", "total_charge": -1, "method": {"search": "A learned potential (OrbMol-v2), with a correction for the solvent that we fitted to DFT, searched at random for the complexes, intermediates and saddles, with protons passing directly or by way of the other molecules. It kept only paths on which the named etchant breaks the named bond, though a water may bind the centre too, and which leave the cluster's other bonds whole. So an attack by another of the molecules, on another bond or on a capping group may be faster. It also left out structures with a further bridge to a metal, which can be much lower. Most of that search ran on a quicker network that we taught to copy the potential, which then refined the lowest. A second search tried more of the waters on each metal, and other ways of sharing them and their protons, at the minima and saddles of the likelier paths, and a third did so again at those that then seemed to decide the barrier. DFT converged those that seemed clearly lower, and ωB97M-V chose among them. B3LYP-D4 binds each of a metal's ligands about 10 kJ/mol more weakly than ωB97M-V. That, and its liking for H₃O⁺, were then allowed for in choosing those forms, the paths and the side wells. All structures are closed shells, so no path by way of radicals, or of the solid's own electrons and holes, was searched.", "structures_and_vibrations": "B3LYP-D4 in PySCF, in a C-PCM continuum of water with SMD's radii (but at least 2 Å for metals), then converged the lowest candidates, followed each saddle downhill to both its ends by relaxations in short steps, and gave the vibrations, by differences of its forces. Its basis is def2-SVP on H to F, and def2-TZVP on heavier atoms without the main groups' f functions, with diffuse functions on N, chalcogens and halogens. Every structure, vibration and energy here is from DFT or beyond. ", "energies": "Final energies are single points by PySCF, in the def2-TZVPD basis with density fitting, in SMD's continuum of water at 25 °C, with SMD18's radii for Br and I and at least 2 Å for each metal. Elements past Kr have def2's scalar-relativistic core potentials, and there is no other relativity, no spin–orbit coupling and no counterpoise correction. The second continuum is C-PCM, with 1.2 times the van der Waals radii (1.32 Å for H, and at least 2.4 Å for metals) and no surface tensions. The values in a vacuum are on the same structures. There most ions with two or more negative charges don't bind their last electrons, which only the basis holds in. CCSD(T) is a composite estimate of its basis limit in a vacuum, with ωB97M-V's solvation energy added: Hartree–Fock in quadruple zeta, MP2's correlation extrapolated from triple and quadruple zeta (both by PySCF), and Psi4's DLPNO-CCSD(T) less its local MP2 in triple zeta, with its normal cut-offs, but for a tight one on pairs and looser ones on triples. The bases are jun-cc-pV(n+d)Z for H, B to F and Al to Cl, cc-pwCVnZ for the d block, and aug-cc-pwCVnZ less its highest diffuse shell for the heavier p block, with core potentials from Cu on. The d block's outer cores and the heavier p block's d shells are correlated, and other cores are frozen. On 14 small reactions of ours, the local approximation was 0.014 eV (0.6% of their mean size) from canonical CCSD(T) on average, and at most 0.04 eV (3%), and bound every complex a little too weakly.", "charges_and_bond_orders": "Charges, Wiberg's bond orders (both in intrinsic atomic orbitals) and frontier levels are ωB97M-V's in SMD. Atoms are numbered by their lines in that point's own structure, and angles are in degrees.", "free_energies": "A free energy adds to each method's energy the zero-point and thermal terms of a rigid rotor and harmonic oscillator, with Grimme's free-rotor entropy for soft modes, at 1 mol/L. Each state is the lowest arrangement that was found for it, with no symmetry number or entropy of conformers, so values are for one bond. Changes of conformer and of hydrogen bonds, the moves of protons away from an intermediate's centre or within the reactants' and products' complexes, and a metal's uptake of water are all taken to be fast.", "barriers_and_rates": "The barrier is the largest rise in free energy along the path, from the separate reactants, their complex, or any intermediate that is reached before that rise's top. B3LYP-D4, with estimated thermal terms, judges which minima off the path are so reached. But where such a minimum seemed deep enough to raise the barrier, and its way in lay within about 30 kJ/mol of that top, ωB97M-V at 25 °C settles it for all methods. Every method's barrier is along the path that is lowest by ωB97M-V, which needn't be its own lowest. Rates are Eyring's, with no tunnelling or recrossing. The continuum is that of pure water at 25 °C at every temperature, which is a rough stand-in for a hot or concentrated bath, and its own entropy is counted in the energy. Bringing molecules together costs a gas's entropy here, so a barrier from the separate reactants probably grows too fast with temperature, by roughly 15 kJ/mol in 100 K, and these rates give no reliable activation energy."}, "known_errors": "These calculations missed their check against measurements, in every method. On 31 measured rates of molecules in water, ωB97M-V's barriers are 13 kJ/mol (17%) off on average, which is over a hundredfold in rate. It orders 49 of 53 clearly different pairs of molecules' rates rightly, but its differences are about as far off as the measured ones are large. Against 19 etch rates of Si, Ge and their compounds, each taken as one site's barrier, it's 27 kJ/mol (30%) off, and orders only 16 of 21 clear pairs rightly, so it doesn't predict selectivities. Its 22 activation energies are 30 kJ/mol (51%) too low on average. No molecule tested an oxidation, fluoride's attack on Si, or any bond of Si or Ge but Si–O, and nothing tested HfO₂, ZrO₂, a low-k film or any III–V compound but AlN. For metals, ωB97M-V's barriers are 15 kJ/mol (29%) too low on average for eight exchanges on dissolved Al and Ga. Against nine etch rates of metals' oxides they are 44 (54%) too low, and order only 8 of 14 clear pairs rightly. In our own tests, three new searches in place of the one, with an earlier and less thorough way of following them up, moved 102 barriers by 4 kJ/mol (6%) on average, 13 of them by over 10, and by at most 26. Converging and vibrating the structures again in a triple-zeta basis on every atom moved 21 smaller cases' barriers by 1.2 kJ/mol (1.4%) on average, and by at most 4. The forces leave out the grid's response. Adding it, on a finer grid, moved 34 structures' free energies by 0.3 kJ/mol on average (0.4% of a typical barrier), and by at most 3.", "separate_reactants": {"about": "The zero of every level is the cluster alone at 1 mol/L, and the etchant together with its waters at 1 mol/L, each in the continuum. The cluster's form has OH(In) and OH(In)(In) in place of the named form's O(In)(In) and OH₂(In), since none was found that is clearly lower by ωB97M-V. Its metal has taken up no more water there, so the other levels include any that it then binds.", "cluster": {"centre": "In6", "centre's_charge": 1.7, "centre's_neighbours": [{"atoms": "In6–O5", "group": "OH(In), which leaves", "length_ang": 2.131, "bond_order": 0.41, "charge": -0.91, "hydrogen_bonds_accepted": 0}, {"atoms": "In6–O7", "group": "OH", "length_ang": 2.029, "bond_order": 0.66, "charge": -0.97, "hydrogen_bonds_accepted": 0, "angle_from_the_leaving_atom": 116}, {"atoms": "In6–O8", "group": "OH", "length_ang": 2.073, "bond_order": 0.52, "charge": -0.91, "hydrogen_bonds_accepted": 1, "angle_from_the_leaving_atom": 98}, {"atoms": "In6–F9", "group": "F", "length_ang": 2.057, "bond_order": 0.43, "charge": -0.69, "hydrogen_bonds_accepted": 1, "angle_from_the_leaving_atom": 95}], "highest_filled_eV": -10.816, "lowest_empty_eV": -0.201, "imaginary_modes_counted_as_real_per_cm": ["39i"]}, "etchant_with_its_waters": {"molecules": "F⁻ + 3 H₂O", "highest_filled_eV": -11.043, "imaginary_modes_counted_as_real_per_cm": ["44i"]}}, "mechanism": "binding first: the metal takes a new group, beside its waters or in place of one, and the bond breaks afterwards", "lowest_path_found": [{"point": "the reactants' complex", "molecules": "In₂H₁₃O₉F + F⁻", "free_energy_at_25_C_kJ_per_mol": {"ωB97M-V": -51.5, "PBE0-D3(BJ)": -37.0, "r²SCAN-D4": -65.0, "LC-ωPBE-D3(BJ)": -40.5, "ωB97M-V in C-PCM": -89.6}, "energy_without_thermal_terms_by_ωB97M-V_kJ_per_mol": -137.3, "centre": "In6", "centre's_charge": 1.56, "centre's_neighbours": [{"atoms": "In6–O5", "group": "OH(In), which leaves", "length_ang": 2.203, "bond_order": 0.34, "charge": -0.91, "hydrogen_bonds_accepted": 0}, {"atoms": "In6–O7", "group": "OH", "length_ang": 2.101, "bond_order": 0.53, "charge": -1.03, "hydrogen_bonds_accepted": 0, "angle_from_the_leaving_atom": 169}, {"atoms": "In6–O8", "group": "OH₂", "length_ang": 2.351, "bond_order": 0.24, "charge": -0.76, "hydrogen_bonds_accepted": 0, "angle_from_the_leaving_atom": 80}, {"atoms": "In6–F9", "group": "F", "length_ang": 2.1, "bond_order": 0.4, "charge": -0.75, "hydrogen_bonds_accepted": 0, "angle_from_the_leaving_atom": 89}, {"atoms": "In6–O12", "group": "OH₂", "length_ang": 2.306, "bond_order": 0.26, "charge": -0.78, "hydrogen_bonds_accepted": 0, "angle_from_the_leaving_atom": 88}, {"atoms": "In6–O13", "group": "OH", "length_ang": 2.142, "bond_order": 0.43, "charge": -0.93, "hydrogen_bonds_accepted": 1, "angle_from_the_leaving_atom": 87}]}, {"point": "saddle 1", "what": "Between the two ends of its descents, In6–F10 forms.", "unstable_mode_per_cm": "95i", "that_mode_mostly_changes": ["In6–F10"], "free_energy_at_25_C_kJ_per_mol": {"ωB97M-V": -15.9, "PBE0-D3(BJ)": -6.6, "r²SCAN-D4": -29.7, "LC-ωPBE-D3(BJ)": -6.7, "ωB97M-V in C-PCM": -55.7}, "energy_without_thermal_terms_by_ωB97M-V_kJ_per_mol": -101.6, "centre": "In6", "centre's_charge": 1.58, "centre's_neighbours": [{"atoms": "In6–O5", "group": "OH(In), which leaves", "length_ang": 2.204, "bond_order": 0.34, "charge": -0.92, "hydrogen_bonds_accepted": 0}, {"atoms": "In6–O7", "group": "OH", "length_ang": 2.111, "bond_order": 0.46, "charge": -0.93, "hydrogen_bonds_accepted": 1, "angle_from_the_leaving_atom": 88}, {"atoms": "In6–O8", "group": "OH₂", "length_ang": 2.223, "bond_order": 0.31, "charge": -0.78, "hydrogen_bonds_accepted": 0, "angle_from_the_leaving_atom": 90}, {"atoms": "In6–F9", "group": "F", "length_ang": 2.098, "bond_order": 0.41, "charge": -0.74, "hydrogen_bonds_accepted": 0, "angle_from_the_leaving_atom": 173}, {"atoms": "In6–F10", "group": "F", "length_ang": 2.902, "bond_order": 0.1, "charge": -0.71, "hydrogen_bonds_accepted": 2, "angle_from_the_leaving_atom": 83}, {"atoms": "In6–O13", "group": "OH", "length_ang": 2.081, "bond_order": 0.56, "charge": -1.01, "hydrogen_bonds_accepted": 0, "angle_from_the_leaving_atom": 88}]}, {"point": "intermediate 1", "what": "an intermediate with the bond whole, and a new group other than water on the metal", "molecules": "In₂H₁₁O₈F₂⁻ + H₂O", "free_energy_at_25_C_kJ_per_mol": {"ωB97M-V": -53.9, "PBE0-D3(BJ)": -37.9, "r²SCAN-D4": -66.2, "LC-ωPBE-D3(BJ)": -41.8, "ωB97M-V in C-PCM": -101.7}, "energy_without_thermal_terms_by_ωB97M-V_kJ_per_mol": -142.8, "centre": "In6", "centre's_charge": 1.6, "centre's_neighbours": [{"atoms": "In6–O5", "group": "OH(In), which leaves", "length_ang": 2.187, "bond_order": 0.35, "charge": -0.91, "hydrogen_bonds_accepted": 0}, {"atoms": "In6–O7", "group": "OH₂", "length_ang": 2.314, "bond_order": 0.26, "charge": -0.74, "hydrogen_bonds_accepted": 0, "angle_from_the_leaving_atom": 83}, {"atoms": "In6–O8", "group": "OH", "length_ang": 2.122, "bond_order": 0.46, "charge": -0.94, "hydrogen_bonds_accepted": 1, "angle_from_the_leaving_atom": 90}, {"atoms": "In6–F9", "group": "F", "length_ang": 2.088, "bond_order": 0.41, "charge": -0.74, "hydrogen_bonds_accepted": 0, "angle_from_the_leaving_atom": 91}, {"atoms": "In6–F10", "group": "F", "length_ang": 2.085, "bond_order": 0.42, "charge": -0.74, "hydrogen_bonds_accepted": 0, "angle_from_the_leaving_atom": 170}, {"atoms": "In6–O13", "group": "OH₂", "length_ang": 2.292, "bond_order": 0.27, "charge": -0.77, "hydrogen_bonds_accepted": 0, "angle_from_the_leaving_atom": 90}]}, {"point": "saddle 2", "what": "Between the two ends of its descents, In6–O5 breaks.", "unstable_mode_per_cm": "75i", "that_mode_mostly_changes": ["O5–In6"], "free_energy_at_25_C_kJ_per_mol": {"ωB97M-V": -17.4, "PBE0-D3(BJ)": -8.0, "r²SCAN-D4": -30.7, "LC-ωPBE-D3(BJ)": -9.4, "ωB97M-V in C-PCM": -61.3}, "energy_without_thermal_terms_by_ωB97M-V_kJ_per_mol": -100.3, "centre": "In6", "centre's_charge": 1.61, "centre's_neighbours": [{"atoms": "In6–O5", "group": "OH(In), which leaves", "length_ang": 3.123, "bond_order": 0.07, "charge": -1.0, "hydrogen_bonds_accepted": 0}, {"atoms": "In6–O7", "group": "OH", "length_ang": 2.096, "bond_order": 0.49, "charge": -0.92, "hydrogen_bonds_accepted": 1, "angle_from_the_leaving_atom": 80}, {"atoms": "In6–O8", "group": "OH", "length_ang": 2.092, "bond_order": 0.48, "charge": -0.92, "hydrogen_bonds_accepted": 2, "angle_from_the_leaving_atom": 63}, {"atoms": "In6–F9", "group": "F", "length_ang": 2.07, "bond_order": 0.43, "charge": -0.73, "hydrogen_bonds_accepted": 0, "angle_from_the_leaving_atom": 172}, {"atoms": "In6–F10", "group": "F", "length_ang": 2.095, "bond_order": 0.41, "charge": -0.74, "hydrogen_bonds_accepted": 0, "angle_from_the_leaving_atom": 85}, {"atoms": "In6–O13", "group": "OH₂", "length_ang": 2.269, "bond_order": 0.28, "charge": -0.77, "hydrogen_bonds_accepted": 0, "angle_from_the_leaving_atom": 94}]}, {"point": "the products' complex", "molecules": "InH₇O₄F₂ + InH₆O₅⁻", "free_energy_at_25_C_kJ_per_mol": {"ωB97M-V": -28.1, "PBE0-D3(BJ)": -12.7, "r²SCAN-D4": -39.8, "LC-ωPBE-D3(BJ)": -19.1, "ωB97M-V in C-PCM": -68.4}, "energy_without_thermal_terms_by_ωB97M-V_kJ_per_mol": -99.6, "centre": "In6", "centre's_charge": 1.6, "centre's_neighbours": [{"atoms": "In6–O5", "group": "OH(In), which leaves", "length_ang": 4.177, "bond_order": 0, "charge": -0.93, "hydrogen_bonds_accepted": 1}, {"atoms": "In6–O3", "group": "OH₂", "length_ang": 2.267, "bond_order": 0.28, "charge": -0.76, "hydrogen_bonds_accepted": 0}, {"atoms": "In6–O7", "group": "OH₂", "length_ang": 2.247, "bond_order": 0.29, "charge": -0.76, "hydrogen_bonds_accepted": 0}, {"atoms": "In6–O8", "group": "OH", "length_ang": 2.1, "bond_order": 0.52, "charge": -1.03, "hydrogen_bonds_accepted": 0}, {"atoms": "In6–F9", "group": "F", "length_ang": 2.094, "bond_order": 0.4, "charge": -0.75, "hydrogen_bonds_accepted": 0}, {"atoms": "In6–F10", "group": "F", "length_ang": 2.093, "bond_order": 0.4, "charge": -0.75, "hydrogen_bonds_accepted": 0}, {"atoms": "In6–O13", "group": "OH₂", "length_ang": 2.251, "bond_order": 0.29, "charge": -0.77, "hydrogen_bonds_accepted": 0}]}], "barrier": {"at_25_C_kJ_per_mol": {"ωB97M-V": 36.6, "PBE0-D3(BJ)": 30.3, "r²SCAN-D4": 35.4, "LC-ωPBE-D3(BJ)": 33.8, "ωB97M-V in C-PCM": 40.4}, "range_over_the_methods_kJ_per_mol": 10.1, "that_range_as_percent_of_ωB97M-V's_barrier": 28, "by_ωB97M-V_it_runs": "from intermediate 1 to saddle 2", "its_parts_by_ωB97M-V_kJ_per_mol": {"energy_in_a_vacuum": 40.7, "the_continuum": 1.7, "zero_point_energy": -4.4, "thermal_enthalpy": -0.1, "minus_T_times_entropy": -1.4}, "the_same_rise_by_the_structures'_B3LYP-D4_kJ_per_mol": 32.6}, "rates": [{"celsius": 25, "barrier_by_ωB97M-V_kJ_per_mol": 36.6, "log10_of_the_rate_per_second_with_1_mol_per_L_of_etchant": {"ωB97M-V": 6.4, "PBE0-D3(BJ)": 7.5, "r²SCAN-D4": 6.6, "LC-ωPBE-D3(BJ)": 6.9, "ωB97M-V in C-PCM": 5.7}}, {"celsius": 80, "barrier_by_ωB97M-V_kJ_per_mol": 36.7, "log10_of_the_rate_per_second_with_1_mol_per_L_of_etchant": {"ωB97M-V": 7.4, "PBE0-D3(BJ)": 8.3, "r²SCAN-D4": 7.5, "LC-ωPBE-D3(BJ)": 7.8, "ωB97M-V in C-PCM": 6.9}}], "net_reaction": {"about": "That bond's reaction with the neutral reagent, between separate molecules in the continuum with no explicit water, each at 1 mol/L but for water, which is pure. The form of [OH][In]([OH])(<-[OH2])[O][In]([OH])(<-[OH2])[F] that is used has OH(In) and OH(In)(In) in place of the named form's O(In)(In) and OH₂(In), since none was found that is clearly lower by ωB97M-V. Against eight measured equilibria, ωB97M-V's net reactions are 28 kJ/mol (109%) too favourable for the four in which HF replaces a borate's OH, and 6 (47%) off on average for the rest. Against the NBS tables (Wagman et al., J. Phys. Chem. Ref. Data 11, Suppl. 2, 1982), ωB97M-V in SMD hydrates a lone HF 14 kJ/mol (43%) too weakly, and a water 4 kJ/mol (16%) too strongly, which by itself makes the side with HF too high.", "smiles": "F + [OH][In]([OH])(<-[OH2])[O][In]([OH])(<-[OH2])[F] >> [OH][In](<-[OH2])([F])[F] + [OH][In]([OH])([OH])<-[OH2]", "free_energy_at_25_C_kJ_per_mol": {"ωB97M-V": -1.0, "PBE0-D3(BJ)": 4.0, "r²SCAN-D4": 3.9, "LC-ωPBE-D3(BJ)": -2.4, "CCSD(T)": 1.0, "ωB97M-V in C-PCM": 7.0}, "energy_without_thermal_terms_by_ωB97M-V_kJ_per_mol": 25.1}, "other_saddles_or_held_points": {"about": "These are the structures' own B3LYP-D4 energies, with no thermal terms, above the reactants' complex. None is on the paths above.", "list": [{"between": ["the products' complex", "an intermediate with the bond whole, and a new group other than water on the metal"], "is_a_saddle": true, "energy_kJ_per_mol": 51.7, "changing_bonds_ang": ["O–H 1.39", "O–In 2.84", "O–H 1.08"]}, {"between": ["intermediate 1", "an intermediate with the bond whole, and a new group other than water on the metal"], "is_a_saddle": true, "energy_kJ_per_mol": 51.8, "changing_bonds_ang": ["O–H 1.23", "O–H 1.32", "O–H 1.12", "O–H 1.20"]}]}, "starts_in_the_search": 11888, "series": ["M(OH)F(H₂O)–OM(OH)₂(H₂O), in which what changes is the element M", "In(OH)F(H₂O)–OIn(OH)₂(H₂O) with each etchant"], "structures_ang": {"the separate cluster": ["O 1.362 -1.189 -1.980", "In 1.583 -0.942 0.025", "O 3.038 -1.439 1.338", "O -0.219 -1.883 0.859", "O 0.842 1.060 0.247", "In -1.129 1.409 -0.484", "O -1.725 3.348 -0.509", "O -2.070 -0.163 0.486", "F -0.717 0.744 -2.386", "H 0.657 -0.564 -2.248", "H 3.899 -1.431 0.889", "H -0.157 -2.095 1.805", "H -1.025 -1.245 0.742", "H -2.484 3.456 0.086", "H -2.840 -0.479 -0.012", "H 0.984 1.413 1.141"], "the reactants' complex": ["O -1.638 -1.887 3.089", "In -0.501 -1.154 1.549", "O 1.342 -1.871 0.887", "O -1.514 -2.337 -0.116", "O -1.105 0.568 0.470", "In 0.381 1.681 -0.716", "O 1.683 2.504 -2.146", "O -1.138 1.064 -2.401", "F -0.756 3.426 -0.445", "F -0.777 -1.469 -2.364", "O 0.632 0.299 2.860", "O 1.334 -0.345 -1.269", "O 1.513 1.866 1.093", "H -2.297 -2.504 2.736", "H 2.031 -1.649 1.532", "H -1.319 -3.287 -0.081", "H -1.223 -2.017 -1.039", "H 1.545 3.462 -2.174", "H -0.863 1.419 -3.261", "H -1.896 0.391 -0.061", "H 0.055 0.808 3.451", "H 2.458 1.738 0.925", "H 1.470 -0.906 -0.445", "H 0.634 -0.846 -1.769", "H 1.036 0.984 2.175", "H -1.083 0.062 -2.483"], "saddle 1": ["O -0.476 -1.555 3.456", "In 0.023 -1.077 1.525", "O 1.129 -2.159 0.132", "O -1.888 -2.035 0.663", "O -0.534 0.736 0.588", "In 0.786 1.661 -0.914", "O 2.262 1.853 0.582", "O 1.235 -0.343 -1.764", "F 1.917 2.397 -2.521", "F -0.950 0.275 -2.782", "O 1.884 -0.020 2.252", "O -2.692 -0.183 -1.030", "O -0.612 3.195 -1.072", "H -1.322 -2.029 3.457", "H 2.032 -2.300 0.456", "H -1.701 -2.880 0.224", "H -2.272 -1.432 -0.042", "H 3.150 1.863 0.195", "H 1.206 -1.080 -1.071", "H -1.422 0.645 0.193", "H 1.771 0.375 3.131", "H 2.096 0.761 1.600", "H -2.048 -0.004 -1.794", "H -3.590 -0.059 -1.369", "H -0.354 3.764 -1.813", "H 0.373 -0.369 -2.284"], "intermediate 1": ["O 3.880 -0.185 -0.497", "In 1.895 0.126 0.008", "O 1.758 1.366 -1.947", "O 1.124 1.869 0.904", "O 0.308 -0.972 -0.932", "In -1.655 -0.042 -1.183", "O -2.324 -1.773 0.199", "O -0.776 1.535 -2.298", "F -2.073 -1.289 -2.804", "F -3.620 0.653 -1.121", "O 1.664 -1.113 1.735", "O -0.867 -1.145 2.341", "O -1.359 1.090 0.789", "H 4.265 -0.807 0.138", "H 0.751 1.475 -2.133", "H -1.844 -1.673 1.068", "H 1.314 2.639 0.348", "H -3.271 -1.735 0.409", "H -1.115 2.394 -2.005", "H 0.218 -1.844 -0.518", "H 0.138 -1.157 2.169", "H 2.226 -0.799 2.458", "H -1.005 -1.427 3.256", "H -0.430 1.500 0.818", "H -1.326 0.420 1.509", "H 2.124 0.894 -2.711"], "saddle 2": ["O -2.705 2.705 -0.629", "In -1.288 1.248 -0.276", "O -1.859 -0.764 -0.430", "O -2.018 1.131 1.920", "O 0.645 1.723 0.267", "In 2.147 -0.908 -0.493", "O 1.571 -0.262 -2.402", "O 1.709 -0.612 1.531", "F 3.211 -2.669 -0.724", "F 3.864 0.292 -0.454", "O -0.569 1.133 -2.433", "O -0.503 -0.781 2.942", "O 0.261 -2.169 -0.507", "H -2.611 3.027 -1.538", "H -2.393 -1.022 0.337", "H -1.853 1.948 2.418", "H -1.466 0.418 2.366", "H 2.280 0.284 -2.776", "H 0.940 1.096 0.956", "H 2.504 -0.356 2.022", "H 0.289 0.561 -2.458", "H -1.205 0.702 -3.025", "H 0.348 -0.756 2.406", "H -0.891 -1.652 2.766", "H 0.203 -2.701 -1.316", "H -0.612 -1.617 -0.470"], "the products' complex": ["O 1.743 0.641 -0.569", "In 1.570 -0.568 1.146", "O -0.362 0.047 -1.903", "O 0.235 0.727 2.194", "O 0.044 -1.987 0.910", "In -2.293 0.869 -1.048", "O -2.185 -0.882 0.357", "O -2.180 2.597 -2.235", "F -3.272 -0.374 -2.420", "F -4.043 1.335 0.003", "O 3.138 -0.757 2.486", "O 2.921 -2.186 -0.051", "O -1.117 2.021 0.487", "H 2.524 0.385 -1.083", "H -0.372 -0.923 -1.937", "H -1.272 -1.323 0.557", "H 0.727 1.356 2.743", "H -2.584 -0.679 1.217", "H -2.384 2.364 -3.153", "H 0.286 -2.663 0.260", "H 3.854 -1.922 -0.105", "H 2.948 -0.208 3.262", "H 2.637 -2.290 -0.974", "H -0.498 2.630 0.055", "H -0.557 1.493 1.190", "H 0.494 0.297 -1.387"]}, "run_times": ["search by a learned potential (OrbMol-v2) plus a model of solvation (26 atoms): 654 s on 32 vCPUs (AMD EPYC).", "convergence of saddles, with the descents to their ends, by B3LYP-D4 in C-PCM water, in PySCF, 5 runs (26 atoms): 533 to 1,000 s each on 16 vCPUs (AMD EPYC, Intel Xeon).", "relaxation of the lowest candidates by B3LYP-D4 in C-PCM water, in PySCF, 5 runs (26 atoms): 275 to 475 s each on 16 vCPUs (AMD EPYC, Intel Xeon).", "search by a learned potential (OrbMol-v2) plus a model of solvation, 7 runs (10 to 26 atoms): 52 to 1,982 s each on 16 vCPUs (AMD EPYC, Intel Xeon).", "vibrations by B3LYP-D4 in C-PCM water, in PySCF, 7 runs (26 atoms): 596 to 1,061 s each on 32 vCPUs (AMD EPYC).", "def2-TZVPD single points in PySCF, in four functionals in SMD water, and in ωB97M-V also in C-PCM and a vacuum, 9 runs (26 atoms): 685 to 1,276 s each on 8 vCPUs (AMD EPYC, Intel Xeon).", "relaxation of the lowest candidates by B3LYP-D4 in C-PCM water, in PySCF, 2 runs (16 atoms): 191 to 359 s each on 8 vCPUs (AMD EPYC).", "vibrations by B3LYP-D4 in C-PCM water, in PySCF, 2 runs (16 atoms): 294 to 314 s each on 16 vCPUs (AMD EPYC).", "def2-TZVPD single points in PySCF, in four functionals in SMD water, and in ωB97M-V also in C-PCM and a vacuum, 6 runs (2 to 16 atoms): 11 to 445 s each on 4 vCPUs (AMD EPYC, Intel Xeon).", "relaxation of the lowest candidates by B3LYP-D4 in C-PCM water, in PySCF, 5 runs (2 to 10 atoms): 12 to 154 s each on 4 vCPUs (AMD EPYC, Intel Xeon).", "vibrations by B3LYP-D4 in C-PCM water, in PySCF, 4 runs (2 to 10 atoms): 7 to 196 s each on 4 vCPUs (AMD EPYC, Intel Xeon).", "search by a learned potential (OrbMol-v2) plus a model of solvation, 3 runs (2 to 10 atoms): 11 to 211 s each on 4 vCPUs (AMD EPYC)."]}